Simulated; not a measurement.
{"formula": "Ti3IrN", "space_group": "Cmcm", "property": "plasma frequency and Fermi velocity", "method": {"name": "r²SCAN", "program": "The DFT code and BoltzTraP2 26.3.1", "known_error": "In our tests on 28 metals, its plasma frequencies missed the measured ones by 13% in the median and were mostly too high, most of all in the magnets Fe and FeSn, at 1.7 and 2.6 times the measured."}, "notes": ["BoltzTraP2 interpolated the bands from 273 irreducible k-points. The sums over the Fermi surface are at 300 K, without spin–orbit coupling. The plasma frequency is Drude's, unscreened. All electrons are taken to have one mean free path λ, which isn't calculated. Correlations that make electrons heavier are left out."], "values": {"plasma_frequency_eV": 2.7, "rms_fermi_velocity_1e5_m_per_s": 3.29, "resistivity_times_mean_free_path_1e-16_ohm_m2": 23.0, "lowest_plasma_frequency_eV": 2.02, "highest_plasma_frequency_eV": 3.14, "resistivity_times_mean_free_path_along_best_axis_1e-16_ohm_m2": 17.3, "resistivity_times_mean_free_path_along_worst_axis_1e-16_ohm_m2": 41.3}, "structure": {"cell": {"a": 2.986, "b": 10.969, "c": 8.204}, "sites": [["Ti", "4c", 0, 0.047, 0.25], ["Ti", "8f", 0, 0.3732, 0.0519], ["Ir", "4c", 0, 0.7432, 0.25], ["N", "4a", 0, 0, 0]], "relaxed_in": "r²SCAN", "starting_structure": "a calculated one from the Alexandria database"}, "ground_state": {"method": "r²SCAN", "program": "dft", "energy_above_hull_meV_per_atom": 12, "magnetic_order": "none"}, "notes_on_the_results": {"notes": ["The plasma frequency is 3.14 eV along c, 2.81 along a and 2.02 along b, with a root mean square of 2.70. On their own k-mesh, these sums have 0.35 states per eV and atom at the Fermi level.", "The resistivity times λ is 17.3 × 10⁻¹⁶ Ω m² along c, 20.7 along a and 41.3 along b, with a harmonic mean of 23.0.", "The remaining notes are on the crystal's structure and ground state.", "The crystal lies 12 meV per atom above another structure of this formula, one from Alexandria in space group Imma."]}, "run_times": {"this_property": ["r²SCAN single point with band energies, 3 runs (10 atoms, 432 k-points): from 9 s (bands at 134 k-points) to 15 s (bands at 320 k-points) on 16 vCPUs (AMD EPYC), summing to 36 s.", "BoltzTraP2, band interpolation and Boltzmann transport, 2 runs (10 atoms, 7 bands): 3 s (134 irreducible k-points) and 3 s (273 irreducible k-points) on 4 vCPUs (Intel Xeon).", "Together these used 10 vCPU-minutes."]}}